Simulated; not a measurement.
{"formula": "Hf2CuZn3", "space_group": "Pmm2", "property": "orbital make-up of the electronic states", "method": {"name": "r²SCAN, with Löwdin's projections of the states", "program": "our DFT code", "known_error": "In our tests on 61 crystals, our DFT code and VASP agreed within 0.05 eV on a centre and 1 point on a share nine times in ten, but another choice of orbitals often changes a share by 10 to 60% of itself, and typically moves a centre by 0.1 eV, or by 0.3 for an early metal's d and 0.7 for a metal's p."}, "notes": ["Our DFT code projects the states on free atoms' orbitals, made orthogonal by Löwdin's method, and our own script averages over energy, so counts and shares are approximate.", "A shell's centre is the mean energy of the middle 80% of its filled states, over all its element's atoms, and its marks are the means around their 10% and 90% points. Its count includes its share of the bonds, so a formally empty shell has one too.", "In our tests against measurement (in arXiv:1505.05245 and arXiv:2007.11150), r²SCAN put the d states of Zn and Cd 1.6 to 3.2 eV too high.", "Energies are from the Fermi level, and states are counted down to −12 eV, or −17 for Hf 5d and Zn 3d. A shell may have gaps between its marks, so its centre is a mean and needn't be a level. Weight in a distant band can pull a mark far out, and the centre too.", "Densities of states are of both spins, and are converged to about 5%, except beside narrow peaks and in dips. Those at the Fermi level are averaged over about 0.1 eV, so beside a steep edge they take in its tail.", "The rest of the states lies in shells that aren't named, such as most elements' outer s, or in no orbital, as between the atoms. Most metals' empty p shells aren't projected on, so their neighbours' counts and shares take in part of that weight.", "These states are calculated without spin–orbit coupling, which would split Hf 5d."], "structure": {"cell": {"a": 3.088, "b": 4.252, "c": 7.375}, "sites": [["Hf", "1a", 0, 0, 0], ["Hf", "1b", 0, 0.5, 0.4806], ["Cu", "1c", 0.5, 0, 0.3247], ["Zn", "1c", 0.5, 0, 0.6562], ["Zn", "1d", 0.5, 0.5, 0.1565], ["Zn", "1d", 0.5, 0.5, 0.8219]], "relaxed_in": "r²SCAN", "starting_structure": "a calculated one from the Alexandria database"}, "values": {"filled_shells": {"Hf 5d": {"electrons_per_atom": 3.6, "centre_eV": -2.1, "lower_mark_eV": -5.8, "upper_mark_eV": -0.2}, "Cu 3d": {"electrons_per_atom": 9.7, "centre_eV": -3.38, "lower_mark_eV": -4.1, "upper_mark_eV": -2.6}, "Zn 3d": {"electrons_per_atom": 9.9, "centre_eV": -7.33, "lower_mark_eV": -7.8, "upper_mark_eV": -6.8}}, "states_at_the_fermi_level_per_eV_per_atom": 0.67, "mean_states_per_eV_per_atom_in_ranges_from_the_fermi_level": {"−1.5 to 0 eV": 0.61, "−0.3 to 0 eV": 0.75, "0 to 0.3 eV": 0.63, "0 to 1.5 eV": 0.4}, "shares_at_the_fermi_level_percent": {"Hf 5d": 70, "Cu 3d": 4, "Zn 3d": 2, "the rest": 24}, "states_at_the_fermi_level_per_eV_per_atom_of_its_element": {"Hf 5d": 1.42, "Cu 3d": 0.18, "Zn 3d": 0.025}}, "ground_state": {"method": "r²SCAN", "program": "our DFT code", "energy_above_hull_meV_per_atom": 38, "magnetic_order": "none"}, "notes_on_the_results": {"notes": ["Within 1.5 eV of the Fermi level the density of states, per eV and atom and averaged over about 0.1 eV, is highest (0.78) at −0.25 eV. It stays above half of that from −1.88 to +0.68 eV, which reaches beyond those 1.5 eV. Within 1.5 eV of the Fermi level it is lowest (0.24) at +1.40 eV."]}, "run_times": {"this_property": ["Our DFT code, r²SCAN single point with density of states (6 atoms, 480 k-points, 3,024-point k-mesh for the density of states): 37 s on 16 vCPUs (AMD EPYC)."]}}